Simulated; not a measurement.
{"material": "amorphous Ta₀.₅Y₀.₅O₁.₂₂N₀.₅₂ on GaN", "family": "amorphous insulators on GaN and silicon carbide", "design": {"channel": "GaN", "host": "Ta", "guest": "Y", "share": 0.5, "nitrogen": 0.3}, "what": "one cell of amorphous Ta₀.₅Y₀.₅O₁.₂₂N₀.₅₂", "formula": "Ta19Y19N20O46", "method": "Quenched from the melt with the learned potential PET-MAD, which also gave the vibrations, and relaxed with its cell in r²SCAN (our DFT code). The gap with vibrations is from one snapshot, so its difference from the gap at rest is noisy. A gap is at Γ. It passes over one filled level for every 20 anions, and up to as many empty ones that are spread over fewer than ten atoms. The optical permittivity is from r²SCAN in VASP.", "check_against_measurements": {"summary": "Barriers for holes were compared with 18 photoemission values from three groups, mostly of simple oxides on GaN. A change of insulator within one group's values was 0.63 eV off, against 1.03 eV for predicting no change, but among the metal oxides alone it was hardly better than predicting no change. Barriers for electrons failed the same check (1.6 eV off, no better than no change), and oxynitrides, the interface's own dipole and the other properties are unchecked.", "properties": {"barrier for holes": {"bar": "missed, with an error in a change of 0.63 eV, where 0.5 was allowed and predicting no change gives 1.03", "least_change_taken_as_resolved": "0.65 eV"}}, "failed": {"barrier for electrons": "an error in a change of 1.63 eV, against a bar of 0.50 and 1.60 for predicting no change"}}, "known_limit": "Against 12 measured cases on GaN and SiC, ten of this method's conduction edges were within about 0.8 eV, as often high as low. MgO's was about 3 eV too low, and that of an oxide of Al and Ti 1.5 eV too high. So a change in the barrier for electrons between insulators was no better than predicting none.", "caveats": ["By our own rule, a cell is partly crystallised if its cations' strongest Bragg peak is over half a perfect crystal's. Glassy ones have 0.15 to 0.4 of it, and some lie between.", "The hybrid's gaps of these glasses can miss those of real films by about 2 eV either way. Silica's is 9.9 eV against a measured 8.9 (Afanas'ev and Stesmans, 2000), and MgO's barriers on GaN are 2.3 eV for holes and 0.1 for electrons, against a measured 1.2 and 2.8 (Supardan and colleagues, 2019)."], "quench_ps": 13.8, "partly_crystallised": false, "density_g_cm3": 6.826, "optical_permittivity_zz": 4.733, "gap_ev": {"r2scan": 3.186, "hse06": 4.015, "dielectric_dependent_pbe0": 4.461, "dielectric_dependent_pbe0_with_vibrations": 4.244}, "cations": {"Ta": {"anions_around": 5.632, "median_bond_angstrom": 2.023}, "Y": {"anions_around": 6.579, "median_bond_angstrom": 2.339}}, "largest_force_left_ev_angstrom": 0.036, "structure_from_learned_potential": {"lattice_angstrom": [[11.473, 0.0, 0.0], [0.0, 11.473, 0.0], [0.0, 0.0, 11.473]], "sites_fractional": [["N", 0.9688, 0.901, 0.8487], ["Ta", 0.8257, 0.6715, 0.1836], ["Ta", 0.8165, 0.8227, 0.9233], ["O", 0.4563, 0.1206, 0.4416], ["Ta", 0.9013, 0.9356, 0.6871], ["O", 0.8367, 0.2878, 0.5406], ["O", 0.9453, 0.3086, 0.0045], ["Ta", 0.1116, 0.8119, 0.9062], ["O", 0.1498, 0.2027, 0.5236], ["O", 0.2628, 0.1803, 0.7881], ["Y", 0.122, 0.9913, 0.1786], ["O", 0.4775, 0.8327, 0.6417], ["N", 0.7079, 0.4108, 0.9992], ["O", 0.0486, 0.3874, 0.4393], ["Y", 0.3346, 0.3559, 0.1644], ["Ta", 0.5431, 0.6408, 0.8743], ["O", 0.6261, 0.2957, 0.6538], ["O", 0.6643, 0.6455, 0.1987], ["Y", 0.1186, 0.0723, 0.8124], ["O", 0.1912, 0.4977, 0.6459], ["O", 0.9128, 0.6064, 0.3077], ["Ta", 0.2613, 0.7949, 0.3885], ["N", 0.6931, 0.6962, 0.9387], ["O", 0.1478, 0.3041, 0.1762], ["N", 0.2267, 0.9074, 0.8387], ["O", 0.7872, 0.7997, 0.2988], ["O", 0.937, 0.0453, 0.1655], ["O", 0.5141, 0.6815, 0.3695], ["O", 0.0075, 0.2425, 0.7092], ["O", 0.7097, 0.5688, 0.4591], ["Y", 0.0689, 0.4435, 0.0498], ["Y", 0.5182, 0.4505, 0.6485], ["Y", 0.3602, 0.9065, 0.9971], ["O", 0.48, 0.0377, 0.9102], ["O", 0.4275, 0.3777, 0.8122], ["N", 0.2649, 0.3664, 0.3705], ["O", 0.3971, 0.9088, 0.3548], ["Y", 0.1909, 0.3141, 0.6775], ["N", 0.2339, 0.6581, 0.2956], ["Ta", 0.1116, 0.271, 0.341], ["O", 0.1671, 0.8416, 0.0616], ["O", 0.5388, 0.0109, 0.1894], ["N", 0.2351, 0.7249, 0.5302], ["N", 0.6343, 0.5108, 0.8067], ["O", 0.4459, 0.5083, 0.2249], ["Y", 0.2853, 0.5205, 0.8702], ["Ta", 0.8656, 0.1526, 0.2764], ["O", 0.2253, 0.1155, 0.3319], ["Y", 0.3068, 0.7671, 0.7047], ["Y", 0.8626, 0.4371, 0.4187], ["Ta", 0.4067, 0.065, 0.272], ["O", 0.4725, 0.542, 0.9811], ["Y", 0.4503, 0.1847, 0.7663], ["Y", 0.5911, 0.8256, 0.2786], ["N", 0.7092, 0.4269, 0.2655], ["Ta", 0.8022, 0.3746, 0.1424], ["O", 0.3105, 0.0333, 0.1403], ["O", 0.4351, 0.2286, 0.2652], ["Y", 0.0228, 0.5622, 0.7355], ["Y", 0.6151, 0.1098, 0.0328], ["N", 0.9978, 0.1279, 0.3935], ["N", 0.823, 0.0782, 0.6283], ["N", 0.1661, 0.676, 0.8295], ["N", 0.7764, 0.1953, 0.1185], ["Y", 0.666, 0.1558, 0.5287], ["Ta", 0.9573, 0.1684, 0.5673], ["O", 0.711, 0.9448, 0.967], ["O", 0.8833, 0.7893, 0.075], ["Ta", 0.4, 0.2961, 0.435], ["O", 0.4651, 0.7938, 0.8746], ["O", 0.4753, 0.2912, 0.0449], ["Ta", 0.5899, 0.5346, 0.3417], ["Ta", 0.3407, 0.6258, 0.1717], ["Y", 0.1572, 0.5471, 0.4671], ["Ta", 0.4759, 0.9584, 0.5353], ["Ta", 0.9182, 0.1513, 0.0156], ["Ta", 0.7878, 0.5442, 0.9121], ["N", 0.131, 0.9014, 0.3657], ["N", 0.93, 0.3118, 0.2615], ["N", 0.0497, 0.0152, 0.6201], ["O", 0.8686, 0.4527, 0.7963], ["Ta", 0.557, 0.3808, 0.9346], ["O", 0.76, 0.858, 0.7567], ["N", 0.8801, 0.5341, 0.0767], ["Y", 0.7892, 0.2808, 0.7614], ["N", 0.2537, 0.5237, 0.0703], ["N", 0.5421, 0.0551, 0.6514], ["O", 0.3777, 0.2973, 0.6006], ["O", 0.294, 0.9752, 0.5503], ["Ta", 0.1546, 0.0271, 0.4794], ["O", 0.6092, 0.9256, 0.4479], ["O", 0.619, 0.2345, 0.8732], ["O", 0.8492, 0.1288, 0.8735], ["O", 0.0756, 0.0928, 0.9994], ["Y", 0.845, 0.7102, 0.4597], ["O", 0.9054, 0.6685, 0.8625], ["O", 0.9666, 0.5755, 0.5432], ["Y", 0.5826, 0.9231, 0.7896], ["O", 0.4236, 0.6086, 0.7468], ["O", 0.1225, 0.4283, 0.8659], ["O", 0.7303, 0.131, 0.3557], ["O", 0.4153, 0.7669, 0.1256], ["O", 0.9205, 0.8188, 0.5846], ["N", 0.5122, 0.4174, 0.443]]}, "structure_after_r2scan": {"lattice_angstrom": [[11.262, 0.467, -0.02], [0.467, 11.56, 0.215], [-0.02, 0.215, 11.503]], "sites_fractional": [["N", 0.9742, 0.8851, 0.8403], ["Ta", 0.815, 0.6686, 0.1825], ["Ta", 0.8347, 0.8019, 0.9092], ["O", 0.4812, 0.1165, 0.4387], ["Ta", 0.9108, 0.9343, 0.6702], ["O", 0.8363, 0.2933, 0.5456], ["O", 0.9689, 0.2903, 0.0068], ["Ta", 0.126, 0.8053, 0.9001], ["O", 0.1441, 0.2107, 0.5431], ["O", 0.2675, 0.1702, 0.7986], ["Y", 0.1251, 0.9406, 0.182], ["O", 0.5003, 0.8226, 0.6443], ["N", 0.7081, 0.3997, 0.9965], ["O", 0.0374, 0.4024, 0.439], ["Y", 0.3288, 0.3863, 0.1754], ["Ta", 0.5358, 0.6383, 0.8568], ["O", 0.6226, 0.2923, 0.663], ["O", 0.6486, 0.6527, 0.1992], ["Y", 0.1183, 0.0725, 0.8152], ["O", 0.1763, 0.4955, 0.6333], ["O", 0.8997, 0.6086, 0.3133], ["Ta", 0.2999, 0.7772, 0.391], ["N", 0.6928, 0.6915, 0.9067], ["O", 0.1452, 0.3239, 0.1862], ["N", 0.2334, 0.9062, 0.8419], ["O", 0.7744, 0.8067, 0.2739], ["O", 0.9541, 0.0401, 0.1871], ["O", 0.4691, 0.6973, 0.3682], ["O", 0.0067, 0.2364, 0.7246], ["O", 0.6795, 0.5821, 0.4517], ["Y", 0.0597, 0.4459, 0.0384], ["Y", 0.5052, 0.4486, 0.6429], ["Y", 0.3681, 0.9212, 0.9958], ["O", 0.494, 0.0337, 0.9093], ["O", 0.4191, 0.3778, 0.8059], ["N", 0.2558, 0.3795, 0.3781], ["O", 0.4164, 0.9247, 0.3627], ["Y", 0.1913, 0.3165, 0.6905], ["N", 0.219, 0.679, 0.2883], ["Ta", 0.1078, 0.2847, 0.3483], ["O", 0.193, 0.8, 0.0608], ["O", 0.5359, 0.0156, 0.1769], ["N", 0.2527, 0.71, 0.526], ["N", 0.6294, 0.4973, 0.8038], ["O", 0.4272, 0.5396, 0.2173], ["Y", 0.2822, 0.5253, 0.8643], ["Ta", 0.874, 0.1519, 0.2899], ["O", 0.2511, 0.141, 0.364], ["Y", 0.313, 0.786, 0.6933], ["Y", 0.846, 0.4501, 0.4251], ["Ta", 0.4042, 0.0737, 0.2711], ["O", 0.4632, 0.5511, 0.9709], ["Y", 0.4585, 0.1796, 0.7663], ["Y", 0.5739, 0.8264, 0.2654], ["N", 0.6903, 0.4316, 0.2689], ["Ta", 0.7921, 0.3739, 0.152], ["O", 0.2942, 0.0272, 0.157], ["O", 0.429, 0.2353, 0.2635], ["Y", 0.0155, 0.5665, 0.7262], ["Y", 0.6413, 0.0902, 0.0234], ["N", 0.0131, 0.1368, 0.4034], ["N", 0.8311, 0.0863, 0.644], ["N", 0.1683, 0.684, 0.8027], ["N", 0.7835, 0.1934, 0.1324], ["Y", 0.6674, 0.1638, 0.5364], ["Ta", 0.9672, 0.1734, 0.5766], ["O", 0.7202, 0.9245, 0.9573], ["O", 0.8904, 0.7691, 0.0687], ["Ta", 0.3948, 0.2924, 0.434], ["O", 0.457, 0.7953, 0.8708], ["O", 0.4552, 0.319, 0.0457], ["Ta", 0.5651, 0.538, 0.3368], ["Ta", 0.3077, 0.6585, 0.1487], ["Y", 0.1387, 0.5613, 0.4582], ["Ta", 0.5008, 0.9489, 0.5338], ["Ta", 0.9279, 0.1431, 0.0321], ["Ta", 0.7829, 0.5327, 0.9094], ["N", 0.171, 0.9157, 0.3724], ["N", 0.9212, 0.3156, 0.271], ["N", 0.0632, 0.0107, 0.623], ["O", 0.8704, 0.4489, 0.7933], ["Ta", 0.5508, 0.3813, 0.9336], ["O", 0.7787, 0.8446, 0.7406], ["N", 0.8648, 0.5226, 0.0814], ["Y", 0.7879, 0.279, 0.7728], ["N", 0.2324, 0.5423, 0.0621], ["N", 0.5607, 0.0432, 0.6505], ["O", 0.3776, 0.2882, 0.6004], ["O", 0.3172, 0.9669, 0.5667], ["Ta", 0.1757, 0.031, 0.4833], ["O", 0.6328, 0.8763, 0.4542], ["O", 0.6124, 0.2303, 0.8824], ["O", 0.837, 0.1256, 0.9022], ["O", 0.0771, 0.0502, 0.0039], ["Y", 0.8039, 0.7372, 0.4576], ["O", 0.9183, 0.6435, 0.8794], ["O", 0.9401, 0.5942, 0.5456], ["Y", 0.5949, 0.9053, 0.7937], ["O", 0.4193, 0.6123, 0.7341], ["O", 0.1253, 0.4316, 0.8576], ["O", 0.7452, 0.1175, 0.373], ["O", 0.4181, 0.7818, 0.1293], ["O", 0.9119, 0.8525, 0.538], ["N", 0.5001, 0.4155, 0.4365]]}, "run_times": ["r²SCAN and HSE06 on the channel's crystal in our DFT code (4 atoms): 11 s on 16 vCPUs (Intel Xeon).", "melt, quench and vibrations of the glass with PET-MAD, 6 runs (104 atoms): 2,292 to 4,140 s each on 4 vCPUs (AMD EPYC).", "r²SCAN relaxation of the glass in our DFT code, 6 runs (104 atoms): 187 to 1,964 s each on 16 vCPUs (AMD EPYC, Intel Xeon).", "levels of the glass in our DFT code, once with HSE06 and twice with dielectric-dependent PBE0, 6 runs (104 atoms): 296 to 959 s each on 16 vCPUs (AMD EPYC, Intel Xeon).", "melt and quench of the insulator on the channel with PET-MAD, 10 runs (280 atoms): 1,404 to 2,167 s each on 16 vCPUs (AMD EPYC).", "r²SCAN relaxation of the stack in our DFT code, 10 runs (370 atoms): 346 to 1,649 s each on 16 vCPUs (AMD EPYC, Intel Xeon)."]}